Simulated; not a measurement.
{"formula": "MgCoO2", "space_group": "P2_1/m", "property": "dielectric response", "method": {"name": "r²SCAN+U (U = 2.3 eV on Co) finite displacements for the vibrations and the Born charges, by forces and Berry phases, and HSE06 perturbation theory for the electronic permittivity, at 0 K, in its magnetic order", "program": "dft", "known_error": "In our tests of this method on magnetic insulators in which HSE06 gave a value, most of them with a U, the electronic permittivity was typically 5% from the measured one (12 crystals, whose mean errors reached 10%), and the static one typically 7% (15, many measured at room temperature, whose mean errors reached 21%)."}, "notes": ["Perturbation theory here doesn't take r²SCAN with spin, so the electronic permittivity is HSE06's, on the same structure.", "The indices and the reflectance, at normal incidence, hold well below the gap and above the vibrations, and the polarisability is by Clausius and Mossotti's relation. A single permittivity is a mean over directions, and the single index and the reflectance follow from the mean electronic permittivity. The principal indices are listed lowest first, and the birefringence is their spread.", "Tensors have x along a and y in the plane of a and b, and a Born tensor is that of the atom at its site's listed position, with a row for each direction of the field. An element's sites are numbered in the structure's order.", "The listed frequencies are harmonic, at Γ and transverse, with each degenerate set given once. Stability away from Γ wasn't calculated.", "The remaining notes are on the crystal's structure and ground state.", "In our tests on oxides, the gap in r²SCAN with a U missed measured ones by 0.5 eV on average, and was about as often too wide as too narrow.", "r²SCAN+U can choose the wrong magnetic order, or give one to a crystal that really has none."], "values": {"static_permittivity": 11.4, "electronic_permittivity": 3.83, "ionic_permittivity": 7.55, "refractive_index": 1.96, "principal_refractive_indices": [1.932, 1.962, 1.977], "birefringence": 0.045, "reflectance_below_the_gap": 0.105, "electronic_polarisability_Å3_per_formula_unit": 4.4, "static_permittivity_tensor": [[12.6, 0, 0], [0, 10.9, 0], [0, 0, 10.6]], "electronic_permittivity_tensor": [[3.75, 0, -0.05], [0, 3.91, 0], [-0.05, 0, 3.83]], "born_charges_e": [{"site": "Mg1", "mean": 2.16, "tensor": [[2.49, 0, 0.1], [0, 2.02, 0], [0.07, 0, 1.96]]}, {"site": "Mg2", "mean": 2.13, "tensor": [[2.18, 0, 0.03], [0, 2.02, 0], [0, 0, 2.2]]}, {"site": "Co1", "mean": 2.06, "tensor": [[2.06, 0, 0], [0, 2.16, 0], [-0.02, 0, 1.96]]}, {"site": "Co2", "mean": 2.05, "tensor": [[1.84, 0, -0.13], [0, 2.13, 0], [-0.07, 0, 2.19]]}, {"site": "O1", "mean": -2.11, "tensor": [[-2.26, 0, -0.31], [0, -1.87, 0], [-0.15, 0, -2.2]]}, {"site": "O2", "mean": -2.11, "tensor": [[-2.06, 0, 0.12], [0, -2.08, 0], [-0.02, 0, -2.18]]}, {"site": "O3", "mean": -2.07, "tensor": [[-1.99, 0, 0.24], [0, -2.28, 0], [0.16, 0, -1.93]]}, {"site": "O4", "mean": -2.11, "tensor": [[-2.26, 0, -0.05], [0, -2.09, 0], [0.02, 0, -1.99]]}], "infrared_active_frequencies_cm-1": [169, 180, 197, 206, 238, 242, 299, 326, 331, 359, 362, 368, 373, 374, 389, 393, 404, 434, 539, 573, 583], "permittivity_that_each_adds": [0.0, 0.02, 0.0, 0.04, 0.02, 0.0, 0.56, 0.55, 0.1, 0.01, 0.06, 0.4, 0.23, 1.74, 1.4, 1.57, 0.78, 0.01, 0.0, 0.03, 0.01], "other_optical_frequencies_cm-1": [163, 171, 174, 190, 207, 240, 244, 256, 279, 326, 329, 342, 374, 377, 379, 388, 404, 429, 434, 434, 506, 541, 574, 596], "highest_polar_longitudinal_frequency_cm-1": 671}, "structure": {"cell": {"a": 7.312, "b": 2.997, "c": 7.345, "beta": 109.43}, "sites": [["Mg", "2e", 0.0616, 0.25, 0.1891], ["Mg", "2e", 0.8117, 0.25, 0.4344], ["Co", "2e", 0.3124, 0.25, 0.94], ["Co", "2e", 0.5637, 0.25, 0.6857], ["O", "2e", 0.0603, 0.25, 0.685], ["O", "2e", 0.3072, 0.25, 0.439], ["O", "2e", 0.5646, 0.25, 0.1895], ["O", "2e", 0.8178, 0.25, 0.936]], "relaxed_in": "r²SCAN+U (U = 2.3 eV on Co)", "starting_structure": "a calculated one from the Materials Project"}, "ground_state": {"method": "r²SCAN+U", "program": "dft", "energy_above_hull_meV_per_atom": 4, "magnetic_order": "antiferromagnetic"}, "notes_on_the_results": {"notes": ["Of the 7.55 that the ions add to the mean permittivity, 1.74 comes from the vibration at 374 cm⁻¹ (kinetic energy 52% Mg and 48% O), 1.57 from that at 393 cm⁻¹ (64% O and 34% Mg) and 1.40 from that at 389 cm⁻¹ (54% O and 41% Mg). The lowest vibration that adds 0.1 or more is at 299 cm⁻¹ (51% Co, 30% O and 19% Mg), and adds 0.56. The polar vibrations' mean frequency, weighted by what each adds and taken over inverse squares, is 370 cm⁻¹.", "The lowest optical vibration's kinetic energy is 85% Co and 12% O, and the highest one's 74% O and 23% Mg.", "The structure's symmetry forbids piezoelectricity.", "A comparison in PBEsol, with a U of 3.32 eV on Co, on the crystal relaxed again, gave no result. One of its runs stopped before its end. That relaxation, and any run in PBEsol with phonons or Berry phases, count in this record's times, but not in its values."]}, "run_times": {"this_property": ["r²SCAN+U finite-difference Γ-point phonons with their ground state (32 atoms, 60 k-points, spin-polarised): 18 min on 16 vCPUs (Intel Xeon).", "r²SCAN+U single point with Berry-phase polarisation, 33 runs (32 atoms, 80 k-points, spin-polarised): 25 s to 3.5 min each on 16 vCPUs, summing to 37 min.", "HSE06 single point (32 atoms, 16 k-points, spin-polarised): 7.9 min on 16 vCPUs (Intel Xeon).", "HSE06 DFPT permittivity and Born charges with their ground state (32 atoms, 16 k-points, further k-points of its own for the field's response, spin-polarised): 16 min on 32 vCPUs (Intel Xeon).", "PBEsol+U single point, 3 runs (32 atoms, spin-polarised): from 25 s (36 k-points) to 4.8 min (140 k-points) on 4 vCPUs, summing to 5.7 min.", "PBEsol+U search for the lowest filling of the orbitals (32 atoms, 10 k-points, spin-polarised, light settings): 62 s on 4 vCPUs (Intel Xeon 6975P-C).", "PBEsol+U relaxation (32 atoms, 36 k-points, spin-polarised, 6 steps): 16 s on 16 vCPUs (Intel Xeon).", "PBEsol+U single point with band energies (32 atoms, 140 k-points, bands at 82 k-points, spin-polarised): 73 s on 4 vCPUs (Intel Xeon 6975P-C).", "PBEsol+U single point with band energies (32 atoms, 140 k-points, bands at 33 k-points, spin-polarised): 4 s on one H100 GPU.", "PBEsol+U DFPT Γ-point phonons, permittivity and Born charges with their ground state, unfinished (32 atoms, 60 k-points, spin-polarised): 89 min on 16 vCPUs (Intel Xeon).", "Together these used 49 vCPU-hours and 4 s of an H100."]}}